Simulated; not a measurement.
{"formula": "GaN", "space_group": "P6_3mc", "property": "the elastic constants, and the bulk, shear and Young's moduli", "method": {"name": "small strains, starting from the crystal as relaxed in BLYP", "program": "our DFT code", "run_in": "BLYP", "as_run": ["Our DFT code strained the relaxed crystal, in BLYP."], "in_general": "The cell is strained slightly along each independent direction, its atoms are relaxed, and the elastic constants are read from the stresses, in the ground state's own method and magnetic order. The moduli are Hill's means for a dense polycrystal at 0 K. They say how a perfect crystal gives at first, and nothing of when it yields or breaks. Our DFT code, VASP or ABINIT gives the forces and stresses, and our own scripts fit the constants to them. Outside our DFT code they also relax the atoms, and they correct VASP's stress for its cutoff."}, "notes": ["Our DFT code strained the relaxed crystal, in BLYP."], "values": {"bulk_modulus_in_GPa": 156, "shear_modulus_in_GPa": 105, "Young's_modulus_in_GPa": 257}, "structure": {"cell": {"a": 3.251, "c": 5.303}, "sites": [["Ga", "2b", "1/3", "2/3", 0], ["N", "2b", "1/3", "2/3", 0.3765]], "relaxed_in": "BLYP", "starting_structure": "a calculated one from the Materials Project"}, "notes_on_the_results": {"notes": ["Elastic constants in GPa (atoms relaxed under strains of about 1%, x along a and y in the plane of a and b): C₁₁ = 309, C₁₂ = 95.9, C₁₃ = 64.5, C₃₃ = 339, C₄₄ = 90.3.", "A polycrystal, by Hill's mean: bulk modulus 156 GPa, shear modulus 105 GPa, Young's modulus 257 GPa, Poisson's ratio 0.23."]}, "run_times": {"this_calculation": ["Our DFT code, BLYP relaxation in a fixed cell for the elastic constants, 4 runs (4 atoms, 486 k-points): from 4 s (3 steps) to 12 s (4 steps) on 4 vCPUs (Intel Xeon), summing to 32 s."]}}